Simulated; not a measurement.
{"formula": "K2Ga2As2O7", "space_group": "Imm2", "property": "relaxed structure and formation energy", "method": {"name": "r²SCAN", "program": "dft", "known_error": "On oxides and halides in our tests, it missed measured formation enthalpies by 0.07 eV per atom and volumes by 1% on average. Its competing phases and elements may have used any of our builds. Put on one zero, their energies agreed within 0.13 meV per atom in nine of ten, but about one magnetic run in fifty ended in another state."}, "notes": ["A learned potential took the relaxation's first steps, and DFT finished it. No distortion of lower symmetry was looked for, except any that an order of spins or orbitals brings, so the crystal may be unstable against one.", "The hull is built from a list of measured and predicted phases of these elements, in the same method. Most of those were relaxed by a learned potential and then loosely by DFT, which in a few left the potential's cell as it was.", "A label such as K1 counts that element's sites, in the structure's order.", "The formation energy is relative to bcc K, α-Ga, black As (not its usual form) and O₂ molecules.", "The gap in r²SCAN is typically 20 to 30% too narrow, by our tests."], "structure": {"cell": {"a": 5.494, "b": 9.466, "c": 8.992}, "sites": [["K", "2a", 0, 0, 0], ["K", "2b", 0, 0.5, 0.1818], ["Ga", "4d", 0, 0.1698, 0.3979], ["As", "4d", 0, 0.2842, 0.7324], ["O", "2a", 0, 0, 0.3046], ["O", "4d", 0, 0.1474, 0.6004], ["O", "8e", 0.2406, 0.2156, 0.8436]], "relaxed_in": "r²SCAN", "before_relaxation": {"source": "a calculated one, made by putting other elements into a structure from the Materials Project or the Crystallography Open Database and relaxing it with the learned potential PET-OMat", "space_group": "Imm2", "cell": {"a": 5.591, "b": 9.531, "c": 9.125}, "sites": [["K", "2a", 0, 0, 0], ["K", "2b", 0, 0.5, 0.1776], ["Ga", "4d", 0, 0.1703, 0.3978], ["As", "4d", 0, 0.2848, 0.7339], ["O", "2a", 0, 0, 0.3025], ["O", "4d", 0, 0.1477, 0.6001], ["O", "8e", 0.2407, 0.2138, 0.8448]]}}, "values": {"formation_energy_eV_per_atom": -1.823, "energy_above_hull_meV_per_atom": 23, "cohesive_energy_eV_per_atom": 4.36, "band_gap_eV": 3.91, "gap_is_direct": false, "least_direct_gap_eV": 4.05, "density_g_per_cm3": 3.4, "volume_Å3_per_atom": 17.99, "magnetic_order": "none", "dimensions_of_bonding": 3, "is_polar": true, "nearest_neighbours_Å": {"As–O": 1.76, "Ga–O": 1.81, "K–O": 2.74}, "neighbours": {"K1": "5 O (1 at 2.74 and 4 at 2.81 Å)", "K2": "8 O (4 at 2.88 and 4 at 3.17 Å)", "Ga": "4 O (1 at 1.81, 1 at 1.83 and 2 at 1.86 Å) [GaO₄ tetrahedron, angles 100 to 113°]", "As": "3 O (1 at 1.76 and 2 at 1.78 Å) [AsO₃ trigonal pyramid]", "O1": "2 Ga at 1.81 Å (125° apart) and 1 K at 2.74 Å", "O2": "1 As at 1.76 Å, 1 Ga at 1.83 Å (As–O–Ga 126°) and 2 K at 3.17 Å", "O3": "1 As at 1.78 Å, 1 Ga at 1.86 Å (As–O–Ga 120°) and 2 K at 2.81 and 2.88 Å"}, "shortest_distances_of_other_pairs_Å": {"Ga–Ga": 3.21, "K–Ga": 3.68, "K–K": 3.97}, "lowest_mixture_of_other_formulas": [{"formula": "KAsO2", "space_group": "Pbcm", "share_of_atoms": 0.615, "formation_energy_eV_per_atom": -1.669, "structure_is_from": "the Materials Project"}, {"formula": "Ga2O3", "space_group": "C2/m", "share_of_atoms": 0.385, "formation_energy_eV_per_atom": -2.087, "structure_is_from": "the Materials Project"}], "energy_above_that_mixture_meV_per_atom": 6}, "notes_on_the_results": {"notes": ["Through its 4 O, Ga shares corners with 1 Ga (Ga–O–Ga 125°) and 3 As. Through its 3 O, As shares corners with 3 Ga. That count leaves out K.", "The crystal lies 23 meV per atom above another structure of this formula, one built by analogy with a form of K₂Ga₂Sb₂O₇, in space group P-3m1. That structure has a formation energy of −1.846 eV per atom and 17.3 Å³ per atom, and is listed with 13 atoms in its primitive cell. On its own mesh of k-points, that structure's gap is 4.6 eV in r²SCAN.", "No moments survive from a start with parallel spins.", "The band gap is indirect, from the zone-boundary point k = (0.5, 0, 0.5) to the zone-boundary point k = (0, 1, 0). The least direct gap lies at the zone-boundary point k = (0, 1, 0). Here k is in the reciprocal axes of the conventional cell."]}, "run_times": {"relaxation_and_ground_state": ["The learned potential PET-MAD, first guess at the structure, which DFT may not use (13 atoms): 14 s on 4 vCPUs (AMD EPYC).", "r²SCAN single point, 2 runs (13 atoms): 31 s (45 k-points, spin-polarised) and 37 s (180 k-points) on 4 vCPUs (Intel Xeon).", "r²SCAN relaxation (13 atoms, 45 k-points, 5 steps): 22 s on 4 vCPUs (Intel Xeon).", "r²SCAN single point with band energies, 3 runs (13 atoms, 45 k-points): from 28 s (bands at 17 k-points) to 37 s (bands at 52 k-points) on 4 vCPUs (Intel Xeon), summing to 96 s.", "Together these used 13 vCPU-minutes."]}}